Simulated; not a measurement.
{"series": "A molecule breaks one of a surface atom's bonds (the etchant: HCl; the proton's relay: none; the surface: Si(100)-(2×1), with one Cl on each dimer atom; the site: 1; the atom's end groups: Cl; the atom's bonds to the solid: 3; the kind of bond: one to the solid)", "what_changes": "the atom's replaced neighbours, and where an atom has unlike bonds the one that breaks", "about": "These values are gathered from the members' own records, and the series may have further members that aren't given here. A pair of members is compared in the methods that have both. The methods disagree on it if two put it in opposite orders, each by more than any stated margin, and it's otherwise too close to tell if one is within that margin. Signs are counted likewise. A percentage is null where the mean size is within the margin. Agreement between methods doesn't show that they're right.", "quantities": [{"quantity": "the barrier from the lowest earlier minimum on the surface to the saddle, in eV", "methods_and_checks": [{"for": ["1 Ge, bond to *Ge (a back bond)", "1 Ge, bond to *Si (a back bond)"], "about": "Plane-wave PAW DFT on slabs in VASP 6.6.1, with no zero-point terms. A learned potential proposed the structures, r²SCAN+rVV10 converged them, and any other method is a single point on those. Where 17 saddles from the same search were set against experiments, mostly for small molecules on silicon and metals, r²SCAN+rVV10's energy from the gas was off by 0.38 eV on average (70% of their mean size), and too low in 16. Against seven measured activation energies of eliminations from silanes, halodisilanes and germanes in the gas, r²SCAN+rVV10 with zero-point terms was off by 0.18 eV on average (8%), and missed our mark on the changes between like reactions (0.28 eV off, or about 100% of their mean size). On those molecules ωB97M-V (7%) and CCSD(T) (5%) met our marks. The highest step of one atom's removal didn't predict the measured activation energies of eight whole etches of Si and SiO₂, and missed our mark. Three of those, all by halogens or their atoms, had a stage for which no path to a stable product was found, and the other five were off by 0.8 eV on average (about 80%). These checks, and any counts of repeated searches, are from calculations in our DFT code, another code. The quickest 26 of 28 steps that were searched afresh in both codes had the same sort of outcome, though in one a search found only a part of the path. Their r²SCAN+rVV10 barriers and other energies differed by a mean 0.018 eV (under 2%), and by at most 0.05 eV but for two reaction energies (0.13 and 0.28 eV), whose searches probably found different products. The other 2 weren't compared. RPBE has no dispersion term, so can put a state that dispersion binds, as it does a large adsorbed molecule, far too high. The methods' agreement is therefore also counted without it. A value “on a cluster” is a hybrid's on the slab, corrected to the named method on a cluster that is cut from it, and so isn't independent of that hybrid's."}, {"for": ["2 Ge, bond to *Ge (a back bond)", "3 Ge, bond to *Ge (a back bond)"], "about": "Plane-wave PAW DFT on slabs in VASP 6.6.1, with no zero-point terms. A learned potential proposed the structures, r²SCAN+rVV10 converged them, and any other method is a single point on those. Where 17 saddles from the same search were set against experiments, mostly for small molecules on silicon and metals, r²SCAN+rVV10's energy from the gas was off by 0.38 eV on average (70% of their mean size), and too low in 16. Against seven measured activation energies of eliminations from silanes, halodisilanes and germanes in the gas, r²SCAN+rVV10 with zero-point terms was off by 0.18 eV on average (8%), and missed our mark on the changes between like reactions (0.28 eV off, or about 100% of their mean size). On those molecules ωB97M-V (7%) and CCSD(T) (5%) met our marks. The highest step of one atom's removal didn't predict the measured activation energies of eight whole etches of Si and SiO₂, and missed our mark. Three of those, all by halogens or their atoms, had a stage for which no path to a stable product was found, and the other five were off by 0.8 eV on average (about 80%). These checks, and any counts of repeated searches, are from calculations in our DFT code, another code. The quickest 26 of 28 steps that were searched afresh in both codes had the same sort of outcome, though in one a search found only a part of the path. Their r²SCAN+rVV10 barriers and other energies differed by a mean 0.018 eV (under 2%), and by at most 0.05 eV but for two reaction energies (0.13 and 0.28 eV), whose searches probably found different products. The other 2 weren't compared. RPBE has no dispersion term, so can put a state that dispersion binds, as it does a large adsorbed molecule, far too high. The methods' agreement is therefore also counted without it."}], "members": [{"member": "1 Ge, bond to *Ge (a back bond)", "r²SCAN+rVV10": 1.68, "HSE06-D3(BJ)": 1.73, "rev-vdW-DF2": 1.52, "RPBE": 2.23, "ωB97M-V on a cluster": 1.87}, {"member": "1 Ge, bond to *Si (a back bond)", "note": "Its own record lists a doubt.", "r²SCAN+rVV10": 1.68, "HSE06-D3(BJ)": 1.73, "rev-vdW-DF2": 1.5, "RPBE": 2.23, "ωB97M-V on a cluster": 1.84}, {"member": "2 Ge, bond to *Ge (a back bond)", "r²SCAN+rVV10": 1.69, "HSE06-D3(BJ)": 1.75, "rev-vdW-DF2": 1.53, "RPBE": 2.23}, {"member": "3 Ge, bond to *Ge (a back bond)", "note": "Its own record lists a doubt.", "r²SCAN+rVV10": 1.75, "HSE06-D3(BJ)": 1.8, "rev-vdW-DF2": 1.59, "RPBE": 2.29}], "agreement": {"margin": 0.03, "all methods but RPBE and ωB97M-V on a cluster": {"on_each_member's_sign": {"agree": 4, "disagree": 0}, "on_each_pair's_order": {"agree": 3, "disagree": 0, "too_close_to_tell": 3}}, "all methods": {"on_each_member's_sign": {"agree": 4, "disagree": 0}, "on_each_pair's_order": {"agree": 3, "disagree": 0, "too_close_to_tell": 3}}, "HSE06-D3(BJ) against r²SCAN+rVV10": {"on_each_member's_sign": {"agree": 4, "disagree": 0}, "on_each_pair's_order": {"agree": 3, "disagree": 0, "too_close_to_tell": 3}, "mean_difference": 0.0525, "mean_absolute_difference_as_percent_of_the_mean_size": 3.1, "mean_absolute_difference_in_changes_between_members_as_percent_of_their_mean_size": 13.6}, "rev-vdW-DF2 against r²SCAN+rVV10": {"on_each_member's_sign": {"agree": 4, "disagree": 0}, "on_each_pair's_order": {"agree": 3, "disagree": 0, "too_close_to_tell": 3}, "mean_difference": -0.165, "mean_absolute_difference_as_percent_of_the_mean_size": 9.7, "mean_absolute_difference_in_changes_between_members_as_percent_of_their_mean_size": 27.3}, "RPBE against r²SCAN+rVV10": {"on_each_member's_sign": {"agree": 4, "disagree": 0}, "on_each_pair's_order": {"agree": 3, "disagree": 0, "too_close_to_tell": 3}, "mean_difference": 0.545, "mean_absolute_difference_as_percent_of_the_mean_size": 32.1, "mean_absolute_difference_in_changes_between_members_as_percent_of_their_mean_size": 18.2}, "ωB97M-V on a cluster against r²SCAN+rVV10": {"on_each_member's_sign": {"agree": 2, "disagree": 0}, "on_each_pair's_order": {"agree": 0, "disagree": 0, "too_close_to_tell": 1}, "mean_difference": 0.175, "mean_absolute_difference_as_percent_of_the_mean_size": 10.4, "mean_absolute_difference_in_changes_between_members_as_percent_of_their_mean_size": null}}}, {"quantity": "the largest rise on the whole way from the reactants to the products, any desorption included, in eV", "methods_and_checks": [{"for": ["1 Ge, bond to *Ge (a back bond)", "1 Ge, bond to *Si (a back bond)"], "about": "Plane-wave PAW DFT on slabs in VASP 6.6.1, with no zero-point terms. A learned potential proposed the structures, r²SCAN+rVV10 converged them, and any other method is a single point on those. Where 17 saddles from the same search were set against experiments, mostly for small molecules on silicon and metals, r²SCAN+rVV10's energy from the gas was off by 0.38 eV on average (70% of their mean size), and too low in 16. Against seven measured activation energies of eliminations from silanes, halodisilanes and germanes in the gas, r²SCAN+rVV10 with zero-point terms was off by 0.18 eV on average (8%), and missed our mark on the changes between like reactions (0.28 eV off, or about 100% of their mean size). On those molecules ωB97M-V (7%) and CCSD(T) (5%) met our marks. The highest step of one atom's removal didn't predict the measured activation energies of eight whole etches of Si and SiO₂, and missed our mark. Three of those, all by halogens or their atoms, had a stage for which no path to a stable product was found, and the other five were off by 0.8 eV on average (about 80%). These checks, and any counts of repeated searches, are from calculations in our DFT code, another code. The quickest 26 of 28 steps that were searched afresh in both codes had the same sort of outcome, though in one a search found only a part of the path. Their r²SCAN+rVV10 barriers and other energies differed by a mean 0.018 eV (under 2%), and by at most 0.05 eV but for two reaction energies (0.13 and 0.28 eV), whose searches probably found different products. The other 2 weren't compared. RPBE has no dispersion term, so can put a state that dispersion binds, as it does a large adsorbed molecule, far too high. The methods' agreement is therefore also counted without it. A value “on a cluster” is a hybrid's on the slab, corrected to the named method on a cluster that is cut from it, and so isn't independent of that hybrid's."}, {"for": ["2 Ge, bond to *Ge (a back bond)", "3 Ge, bond to *Ge (a back bond)"], "about": "Plane-wave PAW DFT on slabs in VASP 6.6.1, with no zero-point terms. A learned potential proposed the structures, r²SCAN+rVV10 converged them, and any other method is a single point on those. Where 17 saddles from the same search were set against experiments, mostly for small molecules on silicon and metals, r²SCAN+rVV10's energy from the gas was off by 0.38 eV on average (70% of their mean size), and too low in 16. Against seven measured activation energies of eliminations from silanes, halodisilanes and germanes in the gas, r²SCAN+rVV10 with zero-point terms was off by 0.18 eV on average (8%), and missed our mark on the changes between like reactions (0.28 eV off, or about 100% of their mean size). On those molecules ωB97M-V (7%) and CCSD(T) (5%) met our marks. The highest step of one atom's removal didn't predict the measured activation energies of eight whole etches of Si and SiO₂, and missed our mark. Three of those, all by halogens or their atoms, had a stage for which no path to a stable product was found, and the other five were off by 0.8 eV on average (about 80%). These checks, and any counts of repeated searches, are from calculations in our DFT code, another code. The quickest 26 of 28 steps that were searched afresh in both codes had the same sort of outcome, though in one a search found only a part of the path. Their r²SCAN+rVV10 barriers and other energies differed by a mean 0.018 eV (under 2%), and by at most 0.05 eV but for two reaction energies (0.13 and 0.28 eV), whose searches probably found different products. The other 2 weren't compared. RPBE has no dispersion term, so can put a state that dispersion binds, as it does a large adsorbed molecule, far too high. The methods' agreement is therefore also counted without it."}], "members": [{"member": "1 Ge, bond to *Ge (a back bond)", "r²SCAN+rVV10": 1.68, "HSE06-D3(BJ)": 1.73, "rev-vdW-DF2": 1.52, "RPBE": 2.3, "ωB97M-V on a cluster": 1.87}, {"member": "1 Ge, bond to *Si (a back bond)", "note": "Its own record lists a doubt.", "r²SCAN+rVV10": 1.68, "HSE06-D3(BJ)": 1.73, "rev-vdW-DF2": 1.5, "RPBE": 2.3, "ωB97M-V on a cluster": 1.84}, {"member": "2 Ge, bond to *Ge (a back bond)", "r²SCAN+rVV10": 1.69, "HSE06-D3(BJ)": 1.75, "rev-vdW-DF2": 1.53, "RPBE": 2.3}, {"member": "3 Ge, bond to *Ge (a back bond)", "note": "Its own record lists a doubt.", "r²SCAN+rVV10": 1.75, "HSE06-D3(BJ)": 1.8, "rev-vdW-DF2": 1.59, "RPBE": 2.34}], "agreement": {"margin": 0.03, "all methods but RPBE and ωB97M-V on a cluster": {"on_each_member's_sign": {"agree": 4, "disagree": 0}, "on_each_pair's_order": {"agree": 3, "disagree": 0, "too_close_to_tell": 3}}, "all methods": {"on_each_member's_sign": {"agree": 4, "disagree": 0}, "on_each_pair's_order": {"agree": 3, "disagree": 0, "too_close_to_tell": 3}}, "HSE06-D3(BJ) against r²SCAN+rVV10": {"on_each_member's_sign": {"agree": 4, "disagree": 0}, "on_each_pair's_order": {"agree": 3, "disagree": 0, "too_close_to_tell": 3}, "mean_difference": 0.0525, "mean_absolute_difference_as_percent_of_the_mean_size": 3.1, "mean_absolute_difference_in_changes_between_members_as_percent_of_their_mean_size": 13.6}, "rev-vdW-DF2 against r²SCAN+rVV10": {"on_each_member's_sign": {"agree": 4, "disagree": 0}, "on_each_pair's_order": {"agree": 3, "disagree": 0, "too_close_to_tell": 3}, "mean_difference": -0.165, "mean_absolute_difference_as_percent_of_the_mean_size": 9.7, "mean_absolute_difference_in_changes_between_members_as_percent_of_their_mean_size": 27.3}, "RPBE against r²SCAN+rVV10": {"on_each_member's_sign": {"agree": 4, "disagree": 0}, "on_each_pair's_order": {"agree": 3, "disagree": 0, "too_close_to_tell": 3}, "mean_difference": 0.61, "mean_absolute_difference_as_percent_of_the_mean_size": 35.9, "mean_absolute_difference_in_changes_between_members_as_percent_of_their_mean_size": 45.5}, "ωB97M-V on a cluster against r²SCAN+rVV10": {"on_each_member's_sign": {"agree": 2, "disagree": 0}, "on_each_pair's_order": {"agree": 0, "disagree": 0, "too_close_to_tell": 1}, "mean_difference": 0.175, "mean_absolute_difference_as_percent_of_the_mean_size": 10.4, "mean_absolute_difference_in_changes_between_members_as_percent_of_their_mean_size": null}}}, {"quantity": "the saddle's energy from the gas, in eV", "methods_and_checks": [{"for": ["1 Ge, bond to *Ge (a back bond)", "1 Ge, bond to *Si (a back bond)"], "about": "Plane-wave PAW DFT on slabs in VASP 6.6.1, with no zero-point terms. A learned potential proposed the structures, r²SCAN+rVV10 converged them, and any other method is a single point on those. Where 17 saddles from the same search were set against experiments, mostly for small molecules on silicon and metals, r²SCAN+rVV10's energy from the gas was off by 0.38 eV on average (70% of their mean size), and too low in 16. Against seven measured activation energies of eliminations from silanes, halodisilanes and germanes in the gas, r²SCAN+rVV10 with zero-point terms was off by 0.18 eV on average (8%), and missed our mark on the changes between like reactions (0.28 eV off, or about 100% of their mean size). On those molecules ωB97M-V (7%) and CCSD(T) (5%) met our marks. The highest step of one atom's removal didn't predict the measured activation energies of eight whole etches of Si and SiO₂, and missed our mark. Three of those, all by halogens or their atoms, had a stage for which no path to a stable product was found, and the other five were off by 0.8 eV on average (about 80%). These checks, and any counts of repeated searches, are from calculations in our DFT code, another code. The quickest 26 of 28 steps that were searched afresh in both codes had the same sort of outcome, though in one a search found only a part of the path. Their r²SCAN+rVV10 barriers and other energies differed by a mean 0.018 eV (under 2%), and by at most 0.05 eV but for two reaction energies (0.13 and 0.28 eV), whose searches probably found different products. The other 2 weren't compared. RPBE has no dispersion term, so can put a state that dispersion binds, as it does a large adsorbed molecule, far too high. The methods' agreement is therefore also counted without it. A value “on a cluster” is a hybrid's on the slab, corrected to the named method on a cluster that is cut from it, and so isn't independent of that hybrid's."}, {"for": ["2 Ge, bond to *Ge (a back bond)", "3 Ge, bond to *Ge (a back bond)"], "about": "Plane-wave PAW DFT on slabs in VASP 6.6.1, with no zero-point terms. A learned potential proposed the structures, r²SCAN+rVV10 converged them, and any other method is a single point on those. Where 17 saddles from the same search were set against experiments, mostly for small molecules on silicon and metals, r²SCAN+rVV10's energy from the gas was off by 0.38 eV on average (70% of their mean size), and too low in 16. Against seven measured activation energies of eliminations from silanes, halodisilanes and germanes in the gas, r²SCAN+rVV10 with zero-point terms was off by 0.18 eV on average (8%), and missed our mark on the changes between like reactions (0.28 eV off, or about 100% of their mean size). On those molecules ωB97M-V (7%) and CCSD(T) (5%) met our marks. The highest step of one atom's removal didn't predict the measured activation energies of eight whole etches of Si and SiO₂, and missed our mark. Three of those, all by halogens or their atoms, had a stage for which no path to a stable product was found, and the other five were off by 0.8 eV on average (about 80%). These checks, and any counts of repeated searches, are from calculations in our DFT code, another code. The quickest 26 of 28 steps that were searched afresh in both codes had the same sort of outcome, though in one a search found only a part of the path. Their r²SCAN+rVV10 barriers and other energies differed by a mean 0.018 eV (under 2%), and by at most 0.05 eV but for two reaction energies (0.13 and 0.28 eV), whose searches probably found different products. The other 2 weren't compared. RPBE has no dispersion term, so can put a state that dispersion binds, as it does a large adsorbed molecule, far too high. The methods' agreement is therefore also counted without it."}], "members": [{"member": "1 Ge, bond to *Ge (a back bond)", "r²SCAN+rVV10": 1.51, "HSE06-D3(BJ)": 1.58, "rev-vdW-DF2": 1.37, "RPBE": 2.3, "ωB97M-V on a cluster": 1.73}, {"member": "1 Ge, bond to *Si (a back bond)", "note": "Its own record lists a doubt.", "r²SCAN+rVV10": 1.51, "HSE06-D3(BJ)": 1.57, "rev-vdW-DF2": 1.36, "RPBE": 2.3, "ωB97M-V on a cluster": 1.69}, {"member": "2 Ge, bond to *Ge (a back bond)", "r²SCAN+rVV10": 1.52, "HSE06-D3(BJ)": 1.59, "rev-vdW-DF2": 1.38, "RPBE": 2.3}, {"member": "3 Ge, bond to *Ge (a back bond)", "note": "Its own record lists a doubt.", "r²SCAN+rVV10": 1.56, "HSE06-D3(BJ)": 1.62, "rev-vdW-DF2": 1.42, "RPBE": 2.34}], "agreement": {"margin": 0.03, "all methods but RPBE and ωB97M-V on a cluster": {"on_each_member's_sign": {"agree": 4, "disagree": 0}, "on_each_pair's_order": {"agree": 2, "disagree": 0, "too_close_to_tell": 4}}, "all methods": {"on_each_member's_sign": {"agree": 4, "disagree": 0}, "on_each_pair's_order": {"agree": 2, "disagree": 0, "too_close_to_tell": 4}}, "HSE06-D3(BJ) against r²SCAN+rVV10": {"on_each_member's_sign": {"agree": 4, "disagree": 0}, "on_each_pair's_order": {"agree": 2, "disagree": 0, "too_close_to_tell": 4}, "mean_difference": 0.065, "mean_absolute_difference_as_percent_of_the_mean_size": 4.3, "mean_absolute_difference_in_changes_between_members_as_percent_of_their_mean_size": null}, "rev-vdW-DF2 against r²SCAN+rVV10": {"on_each_member's_sign": {"agree": 4, "disagree": 0}, "on_each_pair's_order": {"agree": 3, "disagree": 0, "too_close_to_tell": 3}, "mean_difference": -0.143, "mean_absolute_difference_as_percent_of_the_mean_size": 9.3, "mean_absolute_difference_in_changes_between_members_as_percent_of_their_mean_size": null}, "RPBE against r²SCAN+rVV10": {"on_each_member's_sign": {"agree": 4, "disagree": 0}, "on_each_pair's_order": {"agree": 3, "disagree": 0, "too_close_to_tell": 3}, "mean_difference": 0.785, "mean_absolute_difference_as_percent_of_the_mean_size": 51.5, "mean_absolute_difference_in_changes_between_members_as_percent_of_their_mean_size": null}, "ωB97M-V on a cluster against r²SCAN+rVV10": {"on_each_member's_sign": {"agree": 2, "disagree": 0}, "on_each_pair's_order": {"agree": 0, "disagree": 0, "too_close_to_tell": 1}, "mean_difference": 0.2, "mean_absolute_difference_as_percent_of_the_mean_size": 13.2, "mean_absolute_difference_in_changes_between_members_as_percent_of_their_mean_size": null}}}, {"quantity": "the adsorption energy, in eV", "methods_and_checks": [{"for": ["1 Ge, bond to *Ge (a back bond)", "1 Ge, bond to *Si (a back bond)"], "about": "Plane-wave PAW DFT on slabs in VASP 6.6.1, with no zero-point terms. A learned potential proposed the structures, r²SCAN+rVV10 converged them, and any other method is a single point on those. Where 17 saddles from the same search were set against experiments, mostly for small molecules on silicon and metals, r²SCAN+rVV10's energy from the gas was off by 0.38 eV on average (70% of their mean size), and too low in 16. Against seven measured activation energies of eliminations from silanes, halodisilanes and germanes in the gas, r²SCAN+rVV10 with zero-point terms was off by 0.18 eV on average (8%), and missed our mark on the changes between like reactions (0.28 eV off, or about 100% of their mean size). On those molecules ωB97M-V (7%) and CCSD(T) (5%) met our marks. The highest step of one atom's removal didn't predict the measured activation energies of eight whole etches of Si and SiO₂, and missed our mark. Three of those, all by halogens or their atoms, had a stage for which no path to a stable product was found, and the other five were off by 0.8 eV on average (about 80%). These checks, and any counts of repeated searches, are from calculations in our DFT code, another code. The quickest 26 of 28 steps that were searched afresh in both codes had the same sort of outcome, though in one a search found only a part of the path. Their r²SCAN+rVV10 barriers and other energies differed by a mean 0.018 eV (under 2%), and by at most 0.05 eV but for two reaction energies (0.13 and 0.28 eV), whose searches probably found different products. The other 2 weren't compared. RPBE has no dispersion term, so can put a state that dispersion binds, as it does a large adsorbed molecule, far too high. The methods' agreement is therefore also counted without it. A value “on a cluster” is a hybrid's on the slab, corrected to the named method on a cluster that is cut from it, and so isn't independent of that hybrid's."}, {"for": ["2 Ge, bond to *Ge (a back bond)", "3 Ge, bond to *Ge (a back bond)"], "about": "Plane-wave PAW DFT on slabs in VASP 6.6.1, with no zero-point terms. A learned potential proposed the structures, r²SCAN+rVV10 converged them, and any other method is a single point on those. Where 17 saddles from the same search were set against experiments, mostly for small molecules on silicon and metals, r²SCAN+rVV10's energy from the gas was off by 0.38 eV on average (70% of their mean size), and too low in 16. Against seven measured activation energies of eliminations from silanes, halodisilanes and germanes in the gas, r²SCAN+rVV10 with zero-point terms was off by 0.18 eV on average (8%), and missed our mark on the changes between like reactions (0.28 eV off, or about 100% of their mean size). On those molecules ωB97M-V (7%) and CCSD(T) (5%) met our marks. The highest step of one atom's removal didn't predict the measured activation energies of eight whole etches of Si and SiO₂, and missed our mark. Three of those, all by halogens or their atoms, had a stage for which no path to a stable product was found, and the other five were off by 0.8 eV on average (about 80%). These checks, and any counts of repeated searches, are from calculations in our DFT code, another code. The quickest 26 of 28 steps that were searched afresh in both codes had the same sort of outcome, though in one a search found only a part of the path. Their r²SCAN+rVV10 barriers and other energies differed by a mean 0.018 eV (under 2%), and by at most 0.05 eV but for two reaction energies (0.13 and 0.28 eV), whose searches probably found different products. The other 2 weren't compared. RPBE has no dispersion term, so can put a state that dispersion binds, as it does a large adsorbed molecule, far too high. The methods' agreement is therefore also counted without it."}], "members": [{"member": "1 Ge, bond to *Ge (a back bond)", "r²SCAN+rVV10": -0.17, "HSE06-D3(BJ)": -0.16, "rev-vdW-DF2": -0.15, "RPBE": 0.07, "ωB97M-V on a cluster": -0.14}, {"member": "1 Ge, bond to *Si (a back bond)", "note": "Its own record lists a doubt.", "r²SCAN+rVV10": -0.17, "HSE06-D3(BJ)": -0.17, "rev-vdW-DF2": -0.14, "RPBE": 0.07, "ωB97M-V on a cluster": -0.15}, {"member": "2 Ge, bond to *Ge (a back bond)", "r²SCAN+rVV10": -0.17, "HSE06-D3(BJ)": -0.16, "rev-vdW-DF2": -0.15, "RPBE": 0.07}, {"member": "3 Ge, bond to *Ge (a back bond)", "note": "Its own record lists a doubt.", "r²SCAN+rVV10": -0.19, "HSE06-D3(BJ)": -0.19, "rev-vdW-DF2": -0.17, "RPBE": 0.05}], "agreement": {"margin": 0.03, "all methods but RPBE and ωB97M-V on a cluster": {"on_each_member's_sign": {"agree": 4, "disagree": 0}, "on_each_pair's_order": {"agree": 0, "disagree": 0, "too_close_to_tell": 6}}, "all methods": {"on_each_member's_sign": {"agree": 0, "disagree": 4}, "on_each_pair's_order": {"agree": 0, "disagree": 0, "too_close_to_tell": 6}}, "HSE06-D3(BJ) against r²SCAN+rVV10": {"on_each_member's_sign": {"agree": 4, "disagree": 0}, "on_each_pair's_order": {"agree": 0, "disagree": 0, "too_close_to_tell": 6}, "mean_difference": 0.005, "mean_absolute_difference_as_percent_of_the_mean_size": 2.9, "mean_absolute_difference_in_changes_between_members_as_percent_of_their_mean_size": null}, "rev-vdW-DF2 against r²SCAN+rVV10": {"on_each_member's_sign": {"agree": 4, "disagree": 0}, "on_each_pair's_order": {"agree": 0, "disagree": 0, "too_close_to_tell": 6}, "mean_difference": 0.0225, "mean_absolute_difference_as_percent_of_the_mean_size": 12.9, "mean_absolute_difference_in_changes_between_members_as_percent_of_their_mean_size": null}, "RPBE against r²SCAN+rVV10": {"on_each_member's_sign": {"agree": 0, "disagree": 4}, "on_each_pair's_order": {"agree": 0, "disagree": 0, "too_close_to_tell": 6}, "mean_difference": 0.24, "mean_absolute_difference_as_percent_of_the_mean_size": 137.1, "mean_absolute_difference_in_changes_between_members_as_percent_of_their_mean_size": null}, "ωB97M-V on a cluster against r²SCAN+rVV10": {"on_each_member's_sign": {"agree": 2, "disagree": 0}, "on_each_pair's_order": {"agree": 0, "disagree": 0, "too_close_to_tell": 1}, "mean_difference": 0.025, "mean_absolute_difference_as_percent_of_the_mean_size": 14.7, "mean_absolute_difference_in_changes_between_members_as_percent_of_their_mean_size": null}}}, {"quantity": "the reaction energy, in eV", "methods_and_checks": [{"for": ["1 Ge, bond to *Ge (a back bond)", "1 Ge, bond to *Si (a back bond)"], "about": "Plane-wave PAW DFT on slabs in VASP 6.6.1, with no zero-point terms. A learned potential proposed the structures, r²SCAN+rVV10 converged them, and any other method is a single point on those. Where 17 saddles from the same search were set against experiments, mostly for small molecules on silicon and metals, r²SCAN+rVV10's energy from the gas was off by 0.38 eV on average (70% of their mean size), and too low in 16. Against seven measured activation energies of eliminations from silanes, halodisilanes and germanes in the gas, r²SCAN+rVV10 with zero-point terms was off by 0.18 eV on average (8%), and missed our mark on the changes between like reactions (0.28 eV off, or about 100% of their mean size). On those molecules ωB97M-V (7%) and CCSD(T) (5%) met our marks. The highest step of one atom's removal didn't predict the measured activation energies of eight whole etches of Si and SiO₂, and missed our mark. Three of those, all by halogens or their atoms, had a stage for which no path to a stable product was found, and the other five were off by 0.8 eV on average (about 80%). These checks, and any counts of repeated searches, are from calculations in our DFT code, another code. The quickest 26 of 28 steps that were searched afresh in both codes had the same sort of outcome, though in one a search found only a part of the path. Their r²SCAN+rVV10 barriers and other energies differed by a mean 0.018 eV (under 2%), and by at most 0.05 eV but for two reaction energies (0.13 and 0.28 eV), whose searches probably found different products. The other 2 weren't compared. RPBE has no dispersion term, so can put a state that dispersion binds, as it does a large adsorbed molecule, far too high. The methods' agreement is therefore also counted without it. A value “on a cluster” is a hybrid's on the slab, corrected to the named method on a cluster that is cut from it, and so isn't independent of that hybrid's."}, {"for": ["2 Ge, bond to *Ge (a back bond)", "3 Ge, bond to *Ge (a back bond)"], "about": "Plane-wave PAW DFT on slabs in VASP 6.6.1, with no zero-point terms. A learned potential proposed the structures, r²SCAN+rVV10 converged them, and any other method is a single point on those. Where 17 saddles from the same search were set against experiments, mostly for small molecules on silicon and metals, r²SCAN+rVV10's energy from the gas was off by 0.38 eV on average (70% of their mean size), and too low in 16. Against seven measured activation energies of eliminations from silanes, halodisilanes and germanes in the gas, r²SCAN+rVV10 with zero-point terms was off by 0.18 eV on average (8%), and missed our mark on the changes between like reactions (0.28 eV off, or about 100% of their mean size). On those molecules ωB97M-V (7%) and CCSD(T) (5%) met our marks. The highest step of one atom's removal didn't predict the measured activation energies of eight whole etches of Si and SiO₂, and missed our mark. Three of those, all by halogens or their atoms, had a stage for which no path to a stable product was found, and the other five were off by 0.8 eV on average (about 80%). These checks, and any counts of repeated searches, are from calculations in our DFT code, another code. The quickest 26 of 28 steps that were searched afresh in both codes had the same sort of outcome, though in one a search found only a part of the path. Their r²SCAN+rVV10 barriers and other energies differed by a mean 0.018 eV (under 2%), and by at most 0.05 eV but for two reaction energies (0.13 and 0.28 eV), whose searches probably found different products. The other 2 weren't compared. RPBE has no dispersion term, so can put a state that dispersion binds, as it does a large adsorbed molecule, far too high. The methods' agreement is therefore also counted without it."}], "members": [{"member": "1 Ge, bond to *Ge (a back bond)", "r²SCAN+rVV10": 0.29, "HSE06-D3(BJ)": 0.36, "rev-vdW-DF2": 0.28, "RPBE": 1.1, "ωB97M-V on a cluster": 0.3}, {"member": "1 Ge, bond to *Si (a back bond)", "note": "Its own record lists a doubt.", "r²SCAN+rVV10": 0.09, "HSE06-D3(BJ)": 0.17, "rev-vdW-DF2": 0.08, "RPBE": 0.9, "ωB97M-V on a cluster": 0.06}, {"member": "2 Ge, bond to *Ge (a back bond)", "r²SCAN+rVV10": 0.25, "HSE06-D3(BJ)": 0.31, "rev-vdW-DF2": 0.24, "RPBE": 1.05}, {"member": "3 Ge, bond to *Ge (a back bond)", "note": "Its own record lists a doubt.", "r²SCAN+rVV10": 0.22, "HSE06-D3(BJ)": 0.29, "rev-vdW-DF2": 0.22, "RPBE": 1.01}], "agreement": {"margin": 0.03, "all methods but RPBE and ωB97M-V on a cluster": {"on_each_member's_sign": {"agree": 4, "disagree": 0}, "on_each_pair's_order": {"agree": 5, "disagree": 0, "too_close_to_tell": 1}}, "all methods": {"on_each_member's_sign": {"agree": 4, "disagree": 0}, "on_each_pair's_order": {"agree": 5, "disagree": 0, "too_close_to_tell": 1}}, "HSE06-D3(BJ) against r²SCAN+rVV10": {"on_each_member's_sign": {"agree": 4, "disagree": 0}, "on_each_pair's_order": {"agree": 5, "disagree": 0, "too_close_to_tell": 1}, "mean_difference": 0.07, "mean_absolute_difference_as_percent_of_the_mean_size": 32.9, "mean_absolute_difference_in_changes_between_members_as_percent_of_their_mean_size": 9.5}, "rev-vdW-DF2 against r²SCAN+rVV10": {"on_each_member's_sign": {"agree": 4, "disagree": 0}, "on_each_pair's_order": {"agree": 5, "disagree": 0, "too_close_to_tell": 1}, "mean_difference": -0.0075, "mean_absolute_difference_as_percent_of_the_mean_size": 3.5, "mean_absolute_difference_in_changes_between_members_as_percent_of_their_mean_size": 4.8}, "RPBE against r²SCAN+rVV10": {"on_each_member's_sign": {"agree": 4, "disagree": 0}, "on_each_pair's_order": {"agree": 5, "disagree": 0, "too_close_to_tell": 1}, "mean_difference": 0.802, "mean_absolute_difference_as_percent_of_the_mean_size": 377.6, "mean_absolute_difference_in_changes_between_members_as_percent_of_their_mean_size": 11.1}, "ωB97M-V on a cluster against r²SCAN+rVV10": {"on_each_member's_sign": {"agree": 2, "disagree": 0}, "on_each_pair's_order": {"agree": 1, "disagree": 0}, "mean_difference": -0.01, "mean_absolute_difference_as_percent_of_the_mean_size": 10.5, "mean_absolute_difference_in_changes_between_members_as_percent_of_their_mean_size": 20.0}}}]}